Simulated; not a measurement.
{"formula": "AgSnSbSe3", "space_group": "P2_1/m", "property": "band gap", "method": {"name": "HSE06, without phonons or spin–orbit coupling, but for the values that name the coupling", "program": "dft", "known_error": "In our tests on 80 compounds of Cu or Ag, HSE06 missed the measured gap by 0.35 eV on average, and was usually too narrow."}, "notes": ["HSE06's band edges were sought on its k-mesh, at points where the ground state's bands lie at or near their edges, and where its own levels pointed to a narrower gap. So a place that symmetry doesn't fix is usually taken from those bands, and is only rough.", "The change that spin–orbit coupling makes to the gap is from HSE06 made self-consistent with it.", "Coordinates of k are in the reciprocal axes of the conventional cell."], "values": {"band_gap_eV": 0.91, "gap_type": "indirect", "valence_top_at": "near k = (0.17, 0.04, −0.23)", "conduction_bottom_at": "near k = (0.21, 0.4, 0.33)", "least_direct_gap_eV": 1.14, "least_direct_gap_at": "near k = (0.15, 0, −0.29)", "band_gap_with_spin_orbit_eV": 0.88, "least_direct_gap_with_spin_orbit_eV": 1.08}, "structure": {"cell": {"a": 8.505, "b": 4.016, "c": 9.248, "beta": 100.44}, "sites": [["Ag", "2e", 0.0747, 0.25, 0.0951], ["Sn", "2e", 0.2102, 0.25, 0.7746], ["Sb", "2e", 0.6836, 0.25, 0.6278], ["Se", "2e", 0.1001, 0.25, 0.3839], ["Se", "2e", 0.5785, 0.25, 0.3384], ["Se", "2e", 0.74, 0.25, -0.0028]], "relaxed_in": "r²SCAN+rVV10", "starting_structure": "a calculated one from the Alexandria database"}, "ground_state": {"method": "r²SCAN+rVV10", "program": "dft", "energy_above_hull_meV_per_atom": 73, "band_gap_eV": 0.67, "band_gap_with_spin_orbit_eV": 0.64, "magnetic_order": "none"}, "run_times": {"this_property": ["HSE06 single point with band energies, 2 runs (12 atoms): 13 s (12 k-points, bands at 3 k-points) and 49 s (48 k-points, bands at 9 k-points) on 16 vCPUs (AMD EPYC).", "HSE06 single point (12 atoms, 48 k-points): 28 s on 16 vCPUs (AMD EPYC).", "HSE06+SOC single point with band energies (12 atoms, 12 k-points, bands at 3 k-points): 75 s on 32 vCPUs (AMD EPYC).", "Together these used 64 vCPU-minutes."]}}